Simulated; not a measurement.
{"formula": "Zn4P6N12Se", "space_group": "I-43m", "property": "surface energy and band edges", "of": {"face": "(1 1 0)", "terminations": ["Zn2N2Se, with 2 P at 1.45 Å beneath it as cut", "2 P, with 3 N at 0.15 Å beneath it as cut"]}, "method": {"name": "r²SCAN on a slab", "program": "dft"}, "notes": ["The cut breaks 4.2 P–N (1.63 Å), 4.2 Zn–N (2.02 Å) and 2.1 Zn–Se (2.45 Å) bonds per nm², for the two new faces together.", "The slab's two sides differ, so its energy and stress are their means, and any pair of numbers is in the order of the terminations.", "The slab is bare and stoichiometric. A learned potential (PET-OMat) chose its cut.", "The remaining notes are on the crystal's structure and ground state.", "The gap in r²SCAN is typically 20 to 30% too narrow, by our tests."], "caution": "Some of these results are doubtful; see the notes after them.", "structure": {"cell": {"a": 8.226}, "sites": [["Zn", "8c", 0.1716, 0.1716, 0.1716], ["P", "12d", 0.25, 0.5, 0], ["N", "24g", 0.141, 0.141, 0.4128], ["Se", "2a", 0, 0, 0]], "relaxed_in": "r²SCAN", "starting_structure": "a calculated one from the Open Quantum Materials Database", "slab": {"atoms": 69, "thickness_A": 17.4, "surface_cell": {"a": 7.12, "b": 7.12, "gamma": 109.5}}}, "values": {"mean_surface_energy_J_per_m2": null, "ionisation_energy_eV": null, "electron_affinity_eV": null}, "ground_state": {"method": "r²SCAN", "program": "dft", "energy_above_hull_meV_per_atom": 0, "magnetic_order": "none"}, "notes_on_the_results": {"notes": ["As cut, the slab has an electric field inside, from a polar cut or from charge that passes between its sides, and it wasn't relaxed. Another termination of this face needn't have one. Such a field tilts a slab's levels, and makes its energy depend on its thickness. So its figures are unreliable, and none is given as a value."], "on_the_method": {"known_error": "None applies, since it gives no value."}}, "run_times": {"this_property": ["The learned potential PET-OMat, first guess at the structure, which DFT may not use (23 atoms): 7 s on 4 vCPUs (AMD EPYC).", "The learned potential PET-OMat, screening and relaxations of candidate slabs, 5 runs: from 2.7 min (at most 128 atoms, 1 face) to 7.6 min (at most 200 atoms, 2 faces) on 16 vCPUs, summing to 24 min.", "r²SCAN single point, 22 runs: from 18 s (92 atoms, 2 k-points, cell with vacuum) to 7.1 min (138 atoms, 40 k-points, cell with vacuum) on 16 vCPUs (AMD EPYC), summing to 48 min.", "r²SCAN single point, 5 runs: from 12 s (23 atoms, 54 k-points) to 73 s (46 atoms, 30 k-points) on 4 vCPUs (AMD EPYC), summing to 3.1 min.", "r²SCAN relaxation in a fixed cell, 10 runs (cell with vacuum): from 31 s (69 atoms, 4 k-points, 7 steps) to 14 min (115 atoms, 25 k-points, 16 steps) on 16 vCPUs (AMD EPYC), summing to 40 min.", "HSE06 single point with band energies (23 atoms, 3×3×3 k-mesh, bands at 4 k-points): 37 s on 16 vCPUs (AMD EPYC).", "r²SCAN single point with band energies (23 atoms, 3×3×3 k-mesh, bands at 1 k-point): 8 s on 4 vCPUs (AMD EPYC).", "r²SCAN single point with band energies, 2 runs (cell with vacuum): 95 s (115 atoms, 9 k-points, bands at 16 k-points) and 3.3 min (138 atoms, 6 k-points, bands at 17 k-points) on 16 vCPUs (AMD EPYC).", "HSE06 single point, 3 runs (cell with vacuum): from 15 min (69 atoms, 4 k-points) to 1.7 h (69 atoms, 9 k-points) on 16 vCPUs (AMD EPYC), summing to 2.3 h.", "HSE06 single point (92 atoms, 6 k-points, cell with vacuum): 82 min on 32 vCPUs (AMD EPYC).", "Together these used 112 vCPU-hours.", "These runs were for 6 cuts of its faces together."]}}